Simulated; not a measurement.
{"formula": "La5Zn3", "space_group": "I4/mcm", "property": "Bader charges", "method": {"name": "r²SCAN, with Bader's analysis of the density", "program": "our DFT code", "known_error": "In our tests on over 100 crystals, our DFT code's and VASP's mean charges of an element differed by 0.01 e in the median, and by about 0.3 e at most, in perchlorates, where our DFT code's match a calculation with all the electrons."}, "notes": ["Sites are numbered by element in the order of the structure's list, and are given only where an element's atoms differ by 0.05 e or more.", "A Bader charge is not an oxidation state: in a salt it's usually smaller, and in an alloy it also counts how the atoms share the space.", "Our own script averages the atoms' charges, and gives any maximum of the density on a bond between two like atoms of a non-metal or metalloid to those atoms.", "Electrons between the atoms, as in an electride, count as an atom's unless the density has a maximum there."], "caution": "The crystal's structure or ground state is in some doubt; see the notes after the results.", "values": {"mean_charges_e": {"La": 0.81, "Zn": -1.35}, "charges_of_unlike_sites_e": {"La1": 0.4, "La2": 0.91, "Zn1": -1.17, "Zn2": -1.44}, "mean_basin_volumes_Å3": {"La": 28.2, "Zn": 29.3}}, "structure": {"cell": {"a": 12.453, "c": 5.905}, "sites": [["La", "4b", 0, 0.5, 0.25], ["La", "16k", 0.0905, 0.2204, 0], ["Zn", "4a", 0, 0, 0.25], ["Zn", "8h", 0.1604, 0.6604, 0]], "relaxed_in": "r²SCAN", "starting_structure": "a calculated one from the Alexandria database"}, "ground_state": {"method": "r²SCAN", "program": "our DFT code", "energy_above_hull_meV_per_atom": 60, "magnetic_order": "ferromagnetic"}, "notes_on_the_results": {"notes": ["The remaining notes are on the crystal's structure and ground state.", "Another structure of this formula, one from Alexandria in space group P4/mmm, lies 57 meV per atom below the crystal.", "DFT often gives a metal weak moments that the real one lacks, so this one's may not be real."]}, "run_times": {"this_property": ["Our DFT code, r²SCAN single point with Bader charges (16 atoms, 192 k-points, spin-polarised): 75 s on 16 vCPUs (Intel Xeon)."]}}